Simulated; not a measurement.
{"formula": "BaMnF6", "space_group": "R-3m", "property": "refractive index and optical absorption", "method": {"name": "r²SCAN+U by independent particles, moved to HSE06's gap, without excitons, local fields, phonons or spin–orbit coupling", "program": "dft", "known_error": "We have no test on magnets, and in our tests on 54 other crystals with direct gaps over 1.2 eV, it missed the refractive index measured below the gap by 3% on average."}, "notes": ["In a magnet one shift for all transitions is crude, and those within an ion's own shell, which colour many such crystals, are missing.", "The onsets share the error of HSE06's gap. In our tests on 44 magnetic insulators of 3d metals, HSE06 missed the measured gap, mostly an edge of absorption, by 0.7 eV on average, and was usually too wide.", "Coordinates of k are in the reciprocal axes of the conventional cell.", "The remaining notes are on the crystal's structure and ground state.", "In our tests on five chlorides and bromides, the gap in r²SCAN with a U was up to 1.5 eV too narrow. We have tested no fluoride, whose gap may be several eV too narrow.", "r²SCAN+U can choose the wrong magnetic order, or give one to a crystal that really has none."], "caution": "The crystal's structure or ground state is in some doubt; see the notes after the results.", "values": {"refractive_index_at_long_wavelengths": 1.63, "electronic_permittivity": 2.67, "refractive_index_at_589_nm": 1.65, "refractive_index_at_589_nm_by_polarisation": {"across c": 1.64, "along c": 1.67}, "birefringence_at_long_wavelengths": 0.029, "birefringence_at_589_nm": 0.03, "abbe_number": 42, "onset_of_direct_absorption_at_1_per_μm_eV": 5.62, "onset_above_band_gap_eV": 0.33, "onset_of_direct_absorption_at_10_per_μm_eV": 6.29, "direct_absorption_at_589_nm_per_μm": 0, "efficiency_of_an_ideal_solar_cell_0.5_μm_thick_by_direct_absorption_percent": 0.0}, "structure": {"cell": {"a": 7.348, "c": 7.07}, "sites": [["Ba", "3a", 0, 0, 0], ["Mn", "3b", 0, 0, 0.5], ["F", "18h", 0.114, 0.886, 0.6533]], "relaxed_in": "r²SCAN+U (U = 1.7 eV on Mn)", "starting_structure": "a calculated one, made by putting other elements into a structure from the Materials Project or the Crystallography Open Database and relaxing it with the learned potential PET-OMat"}, "ground_state": {"method": "r²SCAN+U", "program": "dft", "energy_above_hull_meV_per_atom": 0, "magnetic_order": "ferromagnetic", "kind_of_order_is_decided_in_this_method": false}, "notes_on_the_results": {"notes": ["Every transition is moved up by 1.63 eV, which makes the least direct gap 5.32 eV, as in HSE06. The band gap in HSE06 is 5.29 eV, and without a phonon or the flip of a spin nothing is absorbed between the two.", "The transition across r²SCAN+U's least direct gap, at the zone-boundary point k = (0.5, 0.5, 0), is forbidden or nearly so: its Kane energy 2|p|²/m is under 0.01 eV. The first transition at that point whose mean Kane energy is 1 eV or more lies 2.02 eV higher.", "Some polarisation reaches 1 per μm at 5.56 eV, and at 5.65 eV all of them do, a spread of 0.09 eV. By axis, it is first reached at 5.65 eV across c and 5.56 eV along c.", "Up to 12 eV, the mean ε₂, smoothed, has peaks of 3.1 at 6.8 eV, 4.1 at 8.3 eV and 2.2 at 9.6 eV.", "The remaining notes are on the crystal's structure and ground state.", "Learned potentials relaxed some other structures of this formula and put them higher, and DFT didn't calculate them, so one may still be lower.", "The magnetic order is undecided, since the lowest states are too close to rank with confidence.", "The gap depends on the order: in r²SCAN+U and on the same k-points, another state, with opposed spins and no net moment, has a gap that is 0.19 eV wider."]}, "run_times": {"this_property": ["HSE06 single point with band energies (8 atoms, 54 k-points, bands at 2 k-points, spin-polarised): 15 s on 16 vCPUs (AMD EPYC).", "r²SCAN+U single point with independent-particle optics, 2 runs (8 atoms, 350 k-points, spin-polarised): 41 s (1 k-point for the optics, 25 empty bands) and 17 min (35 empty bands) on 4 vCPUs (Intel Xeon).", "Together these used 75 vCPU-minutes."]}}